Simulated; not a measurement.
{"formula": "ScTiGa2", "space_group": "P4/mmm", "property": "plasma frequency and Fermi velocity", "method": {"name": "r²SCAN", "program": "The DFT code and BoltzTraP2 26.3.1", "known_error": "In our tests on 28 metals, its plasma frequencies missed the measured ones by 13% in the median and were mostly too high, most of all in the magnets Fe and FeSn, at 1.7 and 2.6 times the measured."}, "notes": ["BoltzTraP2 interpolated the bands from 366 irreducible k-points. The sums over the Fermi surface are at 300 K, without spin–orbit coupling. The plasma frequency is Drude's, unscreened. All electrons are taken to have one mean free path λ, which isn't calculated. Correlations that make electrons heavier are left out.", "These are the figures of the magnetic order that is given, and can change much with that order.", "The remaining notes are on the crystal's structure and ground state.", "r²SCAN can give a metal moments that are too large, or that the real one lacks, and can choose the wrong order."], "caution": "The crystal's structure or ground state is in some doubt; see the notes after the results.", "structure": {"cell": {"a": 2.909, "c": 7.977}, "sites": [["Sc", "1a", 0, 0, 0], ["Ti", "1b", 0, 0, 0.5], ["Ga", "2h", 0.5, 0.5, 0.2618]], "relaxed_in": "r²SCAN", "starting_structure": "a calculated one from the Alexandria database"}, "values": {"plasma_frequency_eV": 4.34, "rms_fermi_velocity_1e5_m_per_s": 4.32, "resistivity_times_mean_free_path_1e-16_ohm_m2": 12.1, "lowest_plasma_frequency_eV": 3.82, "highest_plasma_frequency_eV": 4.58, "resistivity_times_mean_free_path_along_best_axis_1e-16_ohm_m2": 10.5, "resistivity_times_mean_free_path_along_worst_axis_1e-16_ohm_m2": 17.5}, "ground_state": {"method": "r²SCAN", "program": "dft", "energy_above_hull_meV_per_atom": 55, "magnetic_order": "antiferromagnetic", "kind_of_order_is_decided_in_this_method": false}, "notes_on_the_results": {"notes": ["The plasma frequency is 4.58 eV in the ab plane and 3.82 along c, with a root mean square of 4.34. On their own k-mesh, these sums have 0.65 states per eV and atom at the Fermi level.", "The resistivity times λ is 10.5 × 10⁻¹⁶ Ω m² in the ab plane and 17.5 along c, with a harmonic mean of 12.1.", "The remaining notes are on the crystal's structure and ground state.", "The magnetic order is undecided, since the lowest states are too close to rank with confidence."]}, "run_times": {"this_property": ["r²SCAN single point with band energies, 5 runs (8 atoms, 1,536 k-points, spin-polarised): from 21 s (bands at 162 k-points) to 40 s (bands at 320 k-points) on 16 vCPUs (Intel Xeon), summing to 2.5 min.", "BoltzTraP2, band interpolation and Boltzmann transport, 3 runs (8 atoms, 14 bands): from 8 s (63 irreducible k-points) to 11 s (162 irreducible k-points) on 4 vCPUs (Intel Xeon), summing to 29 s.", "Together these used 42 vCPU-minutes."]}}